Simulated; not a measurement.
{"formula": "RbBa2MnCl8", "space_group": "P-1", "property": "relaxed structure and formation energy", "method": {"name": "r²SCAN+U+rVV10 (U = 1.7 eV on Mn)", "program": "dft", "known_error": "On oxides and halides with a U in our tests, it missed measured formation enthalpies by 0.03 eV per atom and volumes by 2% on average. Its competing phases and elements may have used any of our builds. Put on one zero, their energies agreed within 0.13 meV per atom in nine of ten, but about one magnetic run in fifty ended in another state."}, "notes": ["A learned potential took the relaxation's first steps, and DFT finished it. No distortion of lower symmetry was looked for, except any that an order of spins or orbitals brings, so the crystal may be unstable against one.", "The hull is built from a list of measured and predicted phases of these elements, in the same method. Most of those were relaxed by a learned potential and then loosely by DFT, which in a few left the potential's cell as it was.", "The energies of the metals with a U, and of O₂, F₂ and Cl₂, each have a shift that is fitted to measured formation enthalpies.", "A label such as Cl1 counts that element's sites, in the structure's order.", "The formation energy is relative to bcc Rb, bcc Ba, Mn's fitted energy and Cl₂'s fitted energy.", "Our list of phases has no other structure of this formula, so none was compared.", "In our tests on five chlorides and bromides, the gap in r²SCAN with a U was up to 1.5 eV too narrow.", "r²SCAN+U+rVV10 can choose the wrong magnetic order, or give one to a crystal that really has none."], "caution": "Some of these results are doubtful; see the notes after them.", "structure": {"cell": {"a": 6.396, "b": 6.748, "c": 8.682, "alpha": 108.19, "beta": 92.52, "gamma": 96.84}, "sites": [["Rb", "1a", 0, 0, 0], ["Ba", "2i", 0.4767, 0.6266, 0.2832], ["Mn", "1b", 0, 0, 0.5], ["Cl", "2i", 0.0093, 0.2825, 0.7413], ["Cl", "2i", 0.2405, 0.2579, 0.3845], ["Cl", "2i", 0.285, 0.8997, 0.6095], ["Cl", "2i", 0.4156, 0.7407, 0.9804]], "relaxed_in": "r²SCAN+U+rVV10 (U = 1.7 eV on Mn)", "before_relaxation": {"source": "a calculated one from the Alexandria database", "space_group": "P-1", "cell": {"a": 6.461, "b": 7.128, "c": 8.87, "alpha": 108.03, "beta": 92.4, "gamma": 98.09}, "sites": [["Rb", "1a", 0, 0, 0], ["Ba", "2i", 0.4753, 0.6238, 0.2822], ["Mn", "1b", 0, 0, 0.5], ["Cl", "2i", 0.0032, 0.2587, 0.7355], ["Cl", "2i", 0.2427, 0.2712, 0.3921], ["Cl", "2i", 0.2858, 0.9148, 0.604], ["Cl", "2i", 0.4157, 0.7284, 0.9774]]}}, "values": {"formation_energy_eV_per_atom": -2.238, "energy_above_hull_meV_per_atom": 70, "band_gap_eV": 0.81, "gap_is_direct": false, "least_direct_gap_eV": 0.91, "density_g_per_cm3": 3.29, "volume_Å3_per_atom": 29.34, "magnetic_order": "ferromagnetic", "kind_of_order_is_decided_in_this_method": false, "net_moment_μB_per_formula_unit": 4.0, "dimensions_of_bonding": 3, "is_polar": false, "nearest_neighbours_Å": {"Mn–Cl": 2.29, "Ba–Cl": 2.98, "Rb–Cl": 3.33}, "neighbours": {"Rb": "10 Cl at 3.33 to 3.91 Å [2 more Cl at 4.67 Å]", "Ba": "8 Cl at 2.98 to 3.30 Å", "Mn": "6 Cl (2 at 2.29, 2 at 2.34 and 2 at 2.64 Å) [MnCl₆ octahedron, uneven bonds]", "Cl1": "1 Mn at 2.34 Å, 2 Ba at 3.25 and 3.30 Å and 1 Rb at 3.37 Å", "Cl2": "1 Mn at 2.64 Å, 2 Ba at 3.14 and 3.16 Å and 1 Rb at 3.44 Å", "Cl3": "1 Mn at 2.29 Å, 2 Ba at 3.20 and 3.24 Å and 1 Rb at 3.83 Å", "Cl4": "2 Ba at 2.98 Å (104° apart) and 2 Rb at 3.33 and 3.91 Å"}, "shortest_distances_of_other_pairs_Å": {"Ba–Mn": 3.95}, "lowest_mixture_of_other_formulas": [{"formula": "BaCl2", "space_group": "Pnma", "share_of_atoms": 0.5, "formation_energy_eV_per_atom": -2.955, "structure_is_from": "the Materials Project"}, {"formula": "Rb2MnCl6", "space_group": "Fm-3m", "share_of_atoms": 0.375, "formation_energy_eV_per_atom": -1.671, "structure_is_from": "the Materials Project"}, {"formula": "MnCl2", "space_group": "R-3m", "share_of_atoms": 0.125, "formation_energy_eV_per_atom": -1.635, "structure_is_from": "the Materials Project"}], "energy_above_that_mixture_meV_per_atom": 70}, "notes_on_the_results": {"notes": ["Another state ties with parallel spins, which are shown by convention.", "The lowest orders that were compared lie within 1 meV per magnetic atom of each other, so in this method the crystal would order only below about 10 K, if at all, unless other pairs of spins couple more strongly.", "Through its 8 Cl, Ba shares a face with 1 Mn, edges with 3 Ba and 1 Mn, and corners with 2 Ba and 1 Mn. Through its 6 Cl, Mn shares faces with 2 Ba, edges with 2 Ba, and corners with 2 Ba. That count leaves out Rb.", "The magnetic order is undecided, since the lowest states are too close to rank with confidence.", "Occupations of the d shells' natural orbitals, out of 1 for each spin, with U = 1.7 eV on Mn: Mn, majority 1.00 × 3, 0.99, 0.62 and minority 0.25, 0.14, 0.06 × 2, 0.05.", "The electrons with a U may settle in several states, and this is the lowest that a search found in this cell.", "The band gap is indirect, from the zone-boundary point k = (0, 0, 0.5) to a point near k = (0.43, −0.25, 0.26). Both edges of the gap belong to the majority spin. The least direct gap within one spin lies at a point near k = (0.21, −0.04, 0.15). Here k is in the reciprocal axes of the conventional cell."]}, "run_times": {"relaxation_and_ground_state": ["The learned potential PET-OMat, first guess at the structure, which DFT may not use (12 atoms): 8 s on 4 vCPUs (AMD EPYC).", "r²SCAN+U+rVV10 single point, 19 runs (spin-polarised): from 8 s (12 atoms, 30 k-points) to 43 s (24 atoms, 72 k-points) on 16 vCPUs, summing to 5.3 min.", "r²SCAN+U+rVV10 single point, 2 runs (12 atoms, 18 k-points, spin-polarised, light settings): 13 to 14 s each on 4 vCPUs (Intel Xeon).", "r²SCAN+U+rVV10 search for the lowest filling of the orbitals, 2 runs (12 atoms, spin-polarised, light settings): 31 s (8 k-points) and 36 s (12 k-points) on 4 vCPUs (Intel Xeon).", "r²SCAN+U+rVV10 relaxation, 2 runs (12 atoms, spin-polarised): 16 s (72 k-points, 2 steps) and 19 s (30 k-points, 8 steps) on 16 vCPUs (Intel Xeon).", "r²SCAN+U+rVV10 single point with band energies, 2 runs (12 atoms, 144 k-points, spin-polarised): 53 s (bands at 52 k-points) and 60 s (bands at 204 k-points) on 16 vCPUs (Intel Xeon).", "Together these used 2.2 vCPU-hours."]}}